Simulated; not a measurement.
{"formula": "InGe6Te8", "space_group": "R-3", "property": "relaxed structure and formation energy", "method": {"name": "r²SCAN+rVV10", "program": "dft", "known_error": "On layered crystals in our tests, it missed measured formation enthalpies by 0.08 eV per atom and volumes by 1.9% on average. Its competing phases and elements may have used any of our builds. Put on one zero, their energies agreed within 0.13 meV per atom in nine of ten, but about one magnetic run in fifty ended in another state."}, "notes": ["The values with spin–orbit coupling rest on a further run, with no atom moved. All the others leave it out.", "The hull is built from a list of measured and predicted phases of these elements, in the same method. Most of those were relaxed by a learned potential and then loosely by DFT, which in a few left the potential's cell as it was.", "The states at the Fermi level are averaged over about 0.1 eV.", "A label such as Te1 counts that element's sites, in the structure's order.", "The formation energy is relative to fcc In, diamond Ge and trigonal Te.", "Our list of phases has no other structure of this formula, so none was compared."], "structure": {"cell": {"a": 9.745, "c": 16.665}, "sites": [["In", "3a", 0, 0, 0], ["Ge", "18f", 0.011, 0.2466, 0.355], ["Te", "6c", 0, 0, 0.2716], ["Te", "18f", 0.0491, 0.7741, 0.0998]], "relaxed_in": "r²SCAN+rVV10", "before_relaxation": {"source": "a calculated one from the Alexandria database", "space_group": "R-3", "cell": {"a": 9.96, "c": 16.313}, "sites": [["In", "3a", 0, 0, 0], ["Ge", "18f", 0.0103, 0.2454, 0.3619], ["Te", "6c", 0, 0, 0.2752], ["Te", "18f", 0.0464, 0.7707, 0.1]]}}, "values": {"formation_energy_eV_per_atom": -0.028, "energy_above_hull_meV_per_atom": 107, "cohesive_energy_eV_per_atom": 3.16, "band_gap_eV": 0.0, "states_at_fermi_level_per_eV_per_atom": 0.5, "unenhanced_sommerfeld_coefficient_mJ_per_K2_per_mol_of_atoms": 1.17, "density_g_per_cm3": 5.71, "volume_Å3_per_atom": 30.46, "magnetic_order": "none", "formation_energy_with_spin_orbit_eV_per_atom": -0.025, "band_gap_with_spin_orbit_eV": 0.0, "states_at_fermi_level_with_spin_orbit_per_eV_per_atom": 0.53, "dimensions_of_bonding": 2, "is_polar": false, "nearest_neighbours_Å": {"Ge–Te": 2.68, "In–Te": 2.98}, "neighbours": {"In": "6 Te at 2.98 Å [InTe₆ octahedron]", "Ge": "3 Te (1 at 2.68, 1 at 2.73 and 1 at 2.81 Å) and 1 Ge at 2.73 Å [GeTe₃, with angles of 98 and 103°]", "Te1": "3 Ge at 2.73 Å", "Te2": "2 Ge at 2.68 and 2.81 Å and 1 In at 2.98 Å"}, "shortest_distances_of_other_pairs_Å": {"In–Ge": 3.87}, "lowest_mixture_of_other_formulas": [{"formula": "GeTe", "space_group": "R-3m", "share_of_atoms": 0.667, "formation_energy_eV_per_atom": -0.069, "structure_is_from": "Alexandria"}, {"formula": "InGeTe3", "space_group": "P-31m", "share_of_atoms": 0.333, "formation_energy_eV_per_atom": -0.266, "structure_is_by_analogy": true}], "energy_above_that_mixture_meV_per_atom": 107}, "notes_on_the_results": {"notes": ["DFT reaches this structure both by itself and after a learned potential has taken the relaxation's first steps. No distortion of lower symmetry was looked for, except any that an order of spins or orbitals brings, so the crystal may be unstable against one.", "Through its 6 Te, In shares edges with 6 Ge. Through its 3 Te, Ge shares an edge with 1 In, and corners with 4 Ge (Ge–Te–Ge 91 to 96°).", "The strongest bonds, judged by their lengths, form layers, and the shortest contact between those is Ge–Te at 3.74 Å.", "No moments survive from a start with parallel spins.", "Its Fermi level lies about 0.2 eV below a gap of about 0.5 eV, with 1 hole between them for every 15 atoms."]}, "run_times": {"relaxation_and_ground_state": ["The learned potential PET-MAD, first guess at the structure, which DFT may not use (15 atoms): 16 s on 4 vCPUs (AMD EPYC).", "r²SCAN+rVV10 single point, 4 runs (15 atoms): from 16 s (80 k-points, spin-polarised, light settings) to 31 s (3×3×3 k-mesh, spin-polarised) on 4 vCPUs, summing to 97 s.", "r²SCAN+rVV10 relaxation, 3 runs (15 atoms): from 22 s (50 k-points, 8 steps) to 2.0 min (108 k-points, 7 steps) on 4 vCPUs (Intel Xeon), summing to 4.0 min.", "r²SCAN+rVV10 relaxation (15 atoms, 200 k-points, 2 steps): 14 s on 16 vCPUs (AMD EPYC).", "r²SCAN+rVV10 single point with band energies (15 atoms, 5×5×5 k-mesh, bands at 103 k-points): 24 s on 16 vCPUs (AMD EPYC).", "r²SCAN+rVV10 single point with density of states (15 atoms, 50 k-points, 400-point k-mesh for the density of states): 14 s on 16 vCPUs (AMD EPYC).", "r²SCAN+rVV10+SOC single point with density of states (15 atoms, 50 k-points, 400-point k-mesh for the density of states): 38 s on 16 vCPUs (AMD EPYC).", "Together these used 48 vCPU-minutes."]}}